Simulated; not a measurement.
{"series": "F going under Ir(111)", "what_changes": "the coverage", "about": "These values are gathered from the members' own records, and the series may have further members that aren't given here. A pair of members is compared in the methods that have both. The methods disagree on it if two put it in opposite orders, each by more than any stated margin, and it's otherwise too close to tell if one is within that margin. Signs are counted likewise. A percentage is null where the mean size is within the margin. Agreement between methods doesn't show that they're right.", "quantities": [{"quantity": "the deep state's energy over that on the face, in eV", "methods_and_checks": ["Plane-wave PAW DFT in VASP 6.6.1, with its usual datasets at 450 eV. rev-vdW-DF2 made the structures, from the proposals of the learned potential PET-MAD. RPBE, BEEF-vdW and r²SCAN+rVV10 are single points on those, with all lengths scaled to each one's own lattice. The face is an ideal one, in a small cell with no other defect, and energies are electronic unless they say otherwise. The shallow zone is the first 2 to 3 Å under the face, and the deep one the next as many. The values are for one atom going under, while any others stay on the face. Our check against measurements, mostly quoted ones, had only lone atoms in pure metals, with no halogen and only two on a lattice site. It added the interstitials' zero-point energies. For the deepest H's energy against the enthalpy of solution in the bulk, in 14 cases (H), rev-vdW-DF2 was off by a mean 0.11 eV (24% of their mean size), and by 21% in the changes between them, which met our mark. The first figure is 42% in RPBE, 52% in BEEF-vdW and 23% in r²SCAN+rVV10. For the face's state against the deepest, beside the enthalpy of segregation, in 15 cases (C, S, Si and H), rev-vdW-DF2 was off by a mean 0.29 eV (23% of their mean size), and by 56% in the changes between them, which missed our mark. The first figure is 25% in RPBE, 25% in BEEF-vdW and 30% in r²SCAN+rVV10. Those on a lattice site were off by 0.70 eV (50%) and 0.75 eV (79%), against measurements that we had marked beforehand as weak. For the barriers against measured ones, most of which are of diffusion in the bulk and were set beside the inner hop's, in 15 cases (C, H, N and O), rev-vdW-DF2 was off by a mean 0.24 eV (18% of their mean size), and by 34% in the changes between them, which missed our mark. The first figure is 17% in RPBE, 19% in BEEF-vdW and 19% in r²SCAN+rVV10."], "members": [{"member": "1.7 on each nm²", "rev-vdW-DF2": 6.41, "RPBE": 6.51, "BEEF-vdW": 6.35, "r²SCAN+rVV10": 6.46}, {"member": "5.2 on each nm²", "note": "The state on the face isn't the lowest that was found. A structure with a further guest on another site lies 0.04 eV lower, in rev-vdW-DF2 on the structures' mesh, and such structures weren't sought for themselves. The deep state isn't the lowest that was found. A structure with one of the film's atoms moved by over 1.5 Å lies 2.09 eV lower, in rev-vdW-DF2 on the structures' mesh, and such structures weren't sought for themselves. The top before the deep state is mainly a motion of other atoms than the one that goes in, so its prefactors are rough.", "rev-vdW-DF2": 6.51, "RPBE": 6.57, "BEEF-vdW": 6.4, "r²SCAN+rVV10": 6.55}, {"member": "10.3 on each nm²", "note": "The top before the deep state is mainly a motion of other atoms than the one that goes in, so its prefactors are rough.", "rev-vdW-DF2": 6.18, "RPBE": 6.12, "BEEF-vdW": 6.02, "r²SCAN+rVV10": 6.22}], "agreement": {"margin": 0.05, "all methods": {"on_each_member's_sign": {"agree": 3, "disagree": 0}, "on_each_pair's_order": {"agree": 2, "disagree": 0, "too_close_to_tell": 1}}, "RPBE against rev-vdW-DF2": {"on_each_member's_sign": {"agree": 3, "disagree": 0}, "on_each_pair's_order": {"agree": 3, "disagree": 0}, "mean_difference": 0.0333, "mean_absolute_difference_as_percent_of_the_mean_size": 1.2, "mean_absolute_difference_in_changes_between_members_as_percent_of_their_mean_size": 48.5}, "BEEF-vdW against rev-vdW-DF2": {"on_each_member's_sign": {"agree": 3, "disagree": 0}, "on_each_pair's_order": {"agree": 2, "disagree": 0, "too_close_to_tell": 1}, "mean_difference": -0.11, "mean_absolute_difference_as_percent_of_the_mean_size": 1.7, "mean_absolute_difference_in_changes_between_members_as_percent_of_their_mean_size": 30.3}, "r²SCAN+rVV10 against rev-vdW-DF2": {"on_each_member's_sign": {"agree": 3, "disagree": 0}, "on_each_pair's_order": {"agree": 3, "disagree": 0}, "mean_difference": 0.0433, "mean_absolute_difference_as_percent_of_the_mean_size": 0.7, "mean_absolute_difference_in_changes_between_members_as_percent_of_their_mean_size": 3.0}}}, {"quantity": "the barrier from the face to the deep state, in eV", "methods_and_checks": ["Plane-wave PAW DFT in VASP 6.6.1, with its usual datasets at 450 eV. rev-vdW-DF2 made the structures, from the proposals of the learned potential PET-MAD. RPBE, BEEF-vdW and r²SCAN+rVV10 are single points on those, with all lengths scaled to each one's own lattice. The face is an ideal one, in a small cell with no other defect, and energies are electronic unless they say otherwise. The shallow zone is the first 2 to 3 Å under the face, and the deep one the next as many. The values are for one atom going under, while any others stay on the face. Our check against measurements, mostly quoted ones, had only lone atoms in pure metals, with no halogen and only two on a lattice site. It added the interstitials' zero-point energies. For the deepest H's energy against the enthalpy of solution in the bulk, in 14 cases (H), rev-vdW-DF2 was off by a mean 0.11 eV (24% of their mean size), and by 21% in the changes between them, which met our mark. The first figure is 42% in RPBE, 52% in BEEF-vdW and 23% in r²SCAN+rVV10. For the face's state against the deepest, beside the enthalpy of segregation, in 15 cases (C, S, Si and H), rev-vdW-DF2 was off by a mean 0.29 eV (23% of their mean size), and by 56% in the changes between them, which missed our mark. The first figure is 25% in RPBE, 25% in BEEF-vdW and 30% in r²SCAN+rVV10. Those on a lattice site were off by 0.70 eV (50%) and 0.75 eV (79%), against measurements that we had marked beforehand as weak. For the barriers against measured ones, most of which are of diffusion in the bulk and were set beside the inner hop's, in 15 cases (C, H, N and O), rev-vdW-DF2 was off by a mean 0.24 eV (18% of their mean size), and by 34% in the changes between them, which missed our mark. The first figure is 17% in RPBE, 19% in BEEF-vdW and 19% in r²SCAN+rVV10."], "members": [{"member": "1.7 on each nm²", "rev-vdW-DF2": 6.9, "RPBE": 6.51, "BEEF-vdW": 6.36, "r²SCAN+rVV10": 6.84}, {"member": "5.2 on each nm²", "note": "The state on the face isn't the lowest that was found. A structure with a further guest on another site lies 0.04 eV lower, in rev-vdW-DF2 on the structures' mesh, and such structures weren't sought for themselves. The deep state isn't the lowest that was found. A structure with one of the film's atoms moved by over 1.5 Å lies 2.09 eV lower, in rev-vdW-DF2 on the structures' mesh, and such structures weren't sought for themselves. The top before the deep state is mainly a motion of other atoms than the one that goes in, so its prefactors are rough.", "rev-vdW-DF2": 6.52, "RPBE": 6.62, "BEEF-vdW": 6.4, "r²SCAN+rVV10": 6.55}, {"member": "10.3 on each nm²", "note": "The top before the deep state is mainly a motion of other atoms than the one that goes in, so its prefactors are rough.", "rev-vdW-DF2": 6.2, "RPBE": 6.12, "BEEF-vdW": 6.02, "r²SCAN+rVV10": 6.26}], "agreement": {"margin": 0.05, "all methods": {"on_each_member's_sign": {"agree": 3, "disagree": 0}, "on_each_pair's_order": {"agree": 2, "disagree": 1}}, "RPBE against rev-vdW-DF2": {"on_each_member's_sign": {"agree": 3, "disagree": 0}, "on_each_pair's_order": {"agree": 2, "disagree": 1}, "mean_difference": -0.123, "mean_absolute_difference_as_percent_of_the_mean_size": 2.9, "mean_absolute_difference_in_changes_between_members_as_percent_of_their_mean_size": 70.0}, "BEEF-vdW against rev-vdW-DF2": {"on_each_member's_sign": {"agree": 3, "disagree": 0}, "on_each_pair's_order": {"agree": 2, "disagree": 0, "too_close_to_tell": 1}, "mean_difference": -0.28, "mean_absolute_difference_as_percent_of_the_mean_size": 4.3, "mean_absolute_difference_in_changes_between_members_as_percent_of_their_mean_size": 60.0}, "r²SCAN+rVV10 against rev-vdW-DF2": {"on_each_member's_sign": {"agree": 3, "disagree": 0}, "on_each_pair's_order": {"agree": 3, "disagree": 0}, "mean_difference": 0.01, "mean_absolute_difference_as_percent_of_the_mean_size": 0.8, "mean_absolute_difference_in_changes_between_members_as_percent_of_their_mean_size": 17.1}}}]}